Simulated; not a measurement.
{"formula": "Ni(PF6)2", "space_group": "P-1", "property": "effective masses", "method": {"name": "r²SCAN+U+rVV10 without spin–orbit coupling or phonons, as the bare bands' conductivity masses, averaged over each edge's carriers at 300 K", "program": "The DFT code and BoltzTraP2 26.3.1"}, "notes": ["A carrier's mass is the harmonic mean over directions.", "The distance to the next band is the least at one k-point, among the states within 0.1 eV of the edge.", "A density-of-states mass is that of one band with both spins which would hold as many carriers.", "The moments are held in their order, which a real crystal may have lost at 300 K. Another order, even of nearly the same energy, can halve or double a heavy mass.", "Values are capped at 50 mₑ. A heavier mass is only rough, and the interpolation's noise can make it far too light.", "These masses can depend strongly on the U, and with the same U two codes differed by a quarter in one of our tests. Real carriers in such a crystal may hop as small polarons, which are left out.", "Coordinates of k are in the reciprocal axes of the conventional cell.", "The remaining notes are on the crystal's structure and ground state.", "In our tests on five chlorides and bromides, the gap in r²SCAN with a U was up to 1.5 eV too narrow. We have tested no fluoride, whose gap may be several eV too narrow.", "r²SCAN+U+rVV10 can choose the wrong magnetic order, or give one to a crystal that really has none."], "caution": "Some of these results are doubtful; see the notes after them.", "structure": {"cell": {"a": 4.675, "b": 5.018, "c": 8.135, "alpha": 74.59, "beta": 89.91, "gamma": 62.23}, "sites": [["Ni", "1a", 0, 0, 0], ["P", "2i", 0.2583, 0.5056, 0.7413], ["F", "2i", 0.0077, 0.2834, 0.4186], ["F", "2i", 0.0104, 0.7149, 0.8636], ["F", "2i", 0.0817, 0.2761, 0.7972], ["F", "2i", 0.4258, 0.7177, 0.7156], ["F", "2i", 0.4863, 0.7272, 0.0691], ["F", "2i", 0.4998, 0.7264, 0.3511]], "relaxed_in": "r²SCAN+U+rVV10 (U = 2.4 eV on Ni)", "starting_structure": "a guess, made by putting other elements into a known structure and scaling its cell"}, "values": {"electron_mass_mₑ": 15, "electron_masses_by_direction_mₑ": {"at 19° from the normal to the ac plane": 7.1, "at 7° from a": 16, "normal to the ab plane": "over 50"}, "electron_mass_within_layers_mₑ": 9.9, "electron_density_of_states_mass_mₑ": 13, "effective_density_of_conduction_states_at_300_K_per_cm3": 1.2e+21, "conduction_bottom_at": "zone-boundary point k = (0, 0.5, 0.5)", "distance_to_the_next_conduction_band_of_its_spin_eV": 0.03, "distance_to_the_conduction_bottom_of_the_other_spin_eV": 2.11, "hole_mass_mₑ": 17, "hole_masses_by_direction_mₑ": {"at 17° from the normal to the ac plane": 9.1, "along a": 16, "normal to the ab plane": "over 50"}, "hole_mass_within_layers_mₑ": 12, "hole_density_of_states_mass_mₑ": 13, "effective_density_of_valence_states_at_300_K_per_cm3": 1.1e+21, "valence_top_at": "zone-boundary point k = (0, 0.5, 0.5)", "distance_to_the_next_valence_band_of_its_spin_eV": 0.09, "distance_to_the_valence_top_of_the_other_spin_eV": 0.14}, "ground_state": {"method": "r²SCAN+U+rVV10", "program": "dft", "energy_above_hull_meV_per_atom": 21, "magnetic_order": "ferromagnetic", "kind_of_order_is_decided_in_this_method": false}, "notes_on_the_results": {"notes": ["Electrons, whose edge lies at the zone-boundary point k = (0, 0.5, 0.5): 7.11 mₑ at 19° from the normal to the ac plane, 16.2 at 7° from a and 410 normal to the ab plane, with a harmonic mean of 14.6. Within the layers the mass runs from 7.11 mₑ at 19° from the normal to the ac plane to 16.2 at 7° from a, with a harmonic mean of 9.87. Their density-of-states mass, that of one band with both spins which would hold as many carriers as all their valleys do, is 13.0 mₑ. At the edge's own wavevector, the next band of its spin lies 0.18 eV higher. Among the states within 0.1 eV of the edge, that vertical distance falls to about 0.03 eV. The other spin's edge lies about 2.11 eV higher.", "Holes, whose edge lies at the zone-boundary point k = (0, 0.5, 0.5): 9.12 mₑ at 17° from the normal to the ac plane, 15.8 along a and 370 normal to the ab plane, with a harmonic mean of 17.1. Within the layers the mass runs from 9.12 mₑ at 17° from the normal to the ac plane to 15.8 along a, with a harmonic mean of 11.6. Their density-of-states mass, that of one band with both spins which would hold as many carriers as all their valleys do, is 12.7 mₑ. At the edge's own wavevector, the next band of its spin lies 0.16 eV lower. Among the states within 0.1 eV of the edge, that vertical distance falls to about 0.09 eV. The other spin's edge lies about 0.14 eV lower.", "The remaining notes are on the crystal's structure and ground state.", "The magnetic order is undecided, since the lowest states are too close to rank with confidence.", "The gap depends on the order: in r²SCAN+U+rVV10 and on the same k-points, another state, with opposed spins and no net moment, has a gap that is 0.08 eV wider."], "on_the_method": {"known_error": "We have no test on magnets or on bands as narrow as its electrons' and holes', whose masses depend strongly on the functional and the U, and whose real carriers often hop as small polarons."}}, "run_times": {"this_property": ["r²SCAN+U+rVV10 single point with band energies, 4 runs (15 atoms, 256 k-points, spin-polarised): from 24 s (bands at 162 k-points) to 33 s (bands at 320 k-points) on 16 vCPUs (AMD EPYC), summing to 1.9 min.", "BoltzTraP2, band interpolation and Boltzmann transport (15 atoms, 13 bands, 427 irreducible k-points): 8 s on 4 vCPUs (AMD EPYC).", "Together these used 31 vCPU-minutes."]}}